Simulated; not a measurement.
{"formula": "Cu7P12S9Br7", "space_group": "P6_3mc", "property": "band gap under pressure", "method": {"name": "r²SCAN, from cells of slightly less and more volume with the shape and atoms relaxed, at 0 K", "program": "dft", "known_error": "In our tests of r²SCAN on nine mostly stiff crystals without moments, the gap's dE/d ln V was on average 1.0 eV from the measured one and its dE/dP 7 meV per GPa, though a soft crystal's error per GPa can be many times that."}, "notes": ["The remaining notes are on the crystal's structure and ground state.", "r²SCAN puts Cu's and Ag's filled d levels too high, so such a compound's gap is typically 0.6 to 1.1 eV too narrow, and can close."], "caution": "Some of these results are doubtful; see the notes after them.", "values": {"gap_slope_with_pressure_meV_per_GPa": 5.4, "gap_slope_with_log_volume_eV": -0.13, "least_direct_gap_slope_with_log_volume_eV": null, "hydrostatic_bulk_modulus_GPa": 23.8}, "structure": {"cell": {"a": 16.816, "c": 6.516}, "sites": [["Cu", "2b", "1/3", "2/3", 0], ["Cu", "6c", 0.0812, 0.9188, 0.0294], ["Cu", "6c", 0.4527, 0.5473, 0.5194], ["P", "6c", 0.1507, 0.8493, 0.1373], ["P", "6c", 0.2607, 0.7393, 0.12], ["P", "12d", 0.1681, 0.4749, 0.3957], ["S", "6c", 0.2048, 0.7952, 0.9209], ["S", "12d", 0.072, 0.3394, 0.3216], ["Br", "2b", "1/3", "2/3", 0.6333], ["Br", "6c", 0.0779, 0.9221, 0.6524], ["Br", "6c", 0.468, 0.532, 0.887]], "relaxed_in": "r²SCAN", "starting_structure": "a calculated one from the Open Quantum Materials Database"}, "ground_state": {"method": "r²SCAN", "program": "dft", "energy_above_hull_meV_per_atom": 0, "band_gap_eV": 1.61, "magnetic_order": "none"}, "notes_on_the_results": {"notes": ["With 2% less and more volume (steps of 0.02 in ln V), and the shape and atoms relaxed, the pressure changes by +0.51 and −0.44 GPa, which is a bulk modulus of 23.8 GPa. Each 1% of volume changes a by 0.19% and c by 0.61%.", "The r²SCAN gap changes by +2 meV when squeezed and by −3 meV when stretched, so dE/d ln V is −0.13 eV and dE/dP is 5.4 meV per GPa.", "The least direct gap changes by −13 meV when squeezed and by −12 meV when stretched. Those make no single slope. The squeezed side alone gives a dE/d ln V of 0.65 eV and the stretched side −0.61, and neither counts as a result.", "A slope of under 1 eV in the volume is within the method's error, so even its sign is unsure."]}, "run_times": {"this_property": ["r²SCAN relaxation in a fixed cell, 5 runs (70 atoms, 54 k-points): from 1.9 min (2 steps) to 4.5 min (5 steps) on 16 vCPUs, summing to 15 min.", "r²SCAN single point with band energies, 3 runs (70 atoms, 16 k-points, bands at 20 k-points): 92 s to 5.0 min each on 16 vCPUs (Intel Xeon), summing to 8.5 min.", "Together these used 6.2 vCPU-hours."]}}